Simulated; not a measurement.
{"formula": "CrSCl", "space_group": "R3m", "property": "refractive index and optical absorption", "method": {"name": "r²SCAN+rVV10 by independent particles, moved to HSE06's gap, without excitons, local fields, phonons or spin–orbit coupling", "program": "dft", "known_error": "We have no test on magnets, and in our tests on 54 other crystals with direct gaps over 1.2 eV, it missed the refractive index measured below the gap by 3% on average."}, "notes": ["In a magnet one shift for all transitions is crude, and those within an ion's own shell, which colour many such crystals, are missing. Local fields would lower the index and the absorption most for light polarised perpendicular to its layers. In our tests on four layered semiconductors, that index less the one within the layers was 0.2 to 0.6 too high, so a large birefringence may be half the real one, and a small one many times too small or of the wrong sign.", "The onsets share the error of HSE06's gap. In our tests on 44 magnetic insulators of 3d metals, HSE06 missed the measured gap, mostly an edge of absorption, by 0.7 eV on average, and was usually too wide.", "Coordinates of k are in the reciprocal axes of the conventional cell.", "The remaining notes are on the crystal's structure and ground state.", "Without a U, the gap in r²SCAN+rVV10 of a compound with moments on an open d shell can be several times too narrow.", "r²SCAN+rVV10 can choose the wrong magnetic order, or give one to a crystal that really has none."], "caution": "The crystal's structure or ground state is in some doubt; see the notes after the results.", "values": {"refractive_index_at_long_wavelengths": 2.37, "electronic_permittivity": 5.62, "refractive_index_at_589_nm": 2.51, "refractive_index_at_589_nm_by_polarisation": {"across c": 2.62, "along c": 2.28}, "birefringence_at_long_wavelengths": 0.281, "birefringence_at_589_nm": 0.343, "abbe_number": 12, "onset_of_direct_absorption_at_1_per_μm_eV": 3.27, "onset_above_band_gap_eV": 0.47, "onset_of_direct_absorption_at_10_per_μm_eV": 3.45, "direct_absorption_at_589_nm_per_μm": 0, "efficiency_of_an_ideal_solar_cell_0.5_μm_thick_by_direct_absorption_percent": 2.0}, "structure": {"cell": {"a": 3.423, "c": 17.605}, "sites": [["Cr", "3a", 0, 0, 0], ["S", "3a", 0, 0, 0.2629], ["Cl", "3a", 0, 0, 0.7508]], "relaxed_in": "r²SCAN+rVV10", "starting_structure": "a calculated one from the Alexandria database"}, "ground_state": {"method": "r²SCAN+rVV10", "program": "dft", "energy_above_hull_meV_per_atom": 13, "magnetic_order": "ferromagnetic", "kind_of_order_is_decided_in_this_method": false}, "notes_on_the_results": {"notes": ["Every transition is moved up by 1.22 eV, which makes the least direct gap 3.26 eV, as in HSE06. The band gap in HSE06 is 2.80 eV, and without phonons nothing is absorbed between the two.", "The transition across r²SCAN+rVV10's least direct gap, at a point near k = (0.25, 0, 1), is weak: its Kane energy 2|p|²/m is 0.26 eV, as a mean over polarisations (0.03 across c and 0.72 along c). The first transition at that point whose mean Kane energy is 1 eV or more lies 0.85 eV higher.", "Some polarisation reaches 1 per μm at 3.26 eV, and at 3.35 eV all of them do, a spread of 0.10 eV. By axis, it is first reached at 3.35 eV across c and 3.26 eV along c.", "Up to 10 eV, the mean ε₂, smoothed by 0.1 eV, has peaks of 6.3 at 4.2 eV, 6.3 at 4.7 eV, 8.3 at 5.2 eV and 3.5 at 8.5 eV.", "Sunlight (AM1.5G) offers 3.1 mA/cm² above the band gap of 2.80 eV, of which a film 500 nm thick on a mirror, with no reflection at its front, absorbs 0.9 by direct transitions. With only the radiative loss of a perfect absorber with that gap, a film's efficiency would be 2.0%. With so indirect a gap a real film also absorbs with a phonon's help, as silicon does, and could be far more efficient.", "The remaining notes are on the crystal's structure and ground state.", "The crystal's relaxation began in space group Cm with 3 atoms in the primitive cell, and ended within 0.03 Å of the higher symmetry of space group R3m.", "Another structure of this formula, one built by analogy with a form of CrSBr, in space group Pmmn, lies 13 meV per atom below the crystal.", "The magnetic order is undecided, since the lowest states are too close to rank with confidence.", "The gap depends on the order: in r²SCAN+rVV10 and on the same k-points, another state, with opposed spins and no net moment, has a gap that is 0.21 eV wider."]}, "run_times": {"this_property": ["HSE06 single point with band energies (3 atoms, 108 k-points, bands at 11 k-points, spin-polarised): 18 s on 16 vCPUs (Intel Xeon).", "r²SCAN+rVV10 single point with independent-particle optics (3 atoms, 726 k-points, 33 bands, k·p interpolation between the k-points, spin-polarised): 47 s on 4 vCPUs (Intel Xeon).", "r²SCAN+rVV10 single point with independent-particle optics (3 atoms, 726 k-points, 1 k-point for the optics, 11 empty bands, spin-polarised): 61 s on 4 vCPUs (Intel Xeon).", "Together these used 12 vCPU-minutes."]}}